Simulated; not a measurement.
{"formula": "MgZn3O4", "space_group": "Cm", "property": "elastic stiffness", "method": {"name": "r²SCAN, from the stresses under strains of about 1% with the atoms relaxed, at 0 K", "program": "dft", "known_error": "In our tests of r²SCAN on semiconductors and insulators without moments, the bulk modulus was typically 6% from the measured one (167 crystals), and the shear modulus 4%, mostly too high (57)."}, "notes": ["The constants are the independent ones, in Voigt's notation, with x along a and y in the plane of a and b.", "The first three moduli are a polycrystal's, as Hill's means of Reuss's and Voigt's bounds, and they give the sound speeds and the Debye temperature. The hydrostatic bulk modulus is a single crystal's, in the limit of zero pressure. The minimum conductivity is Cahill's estimate of what vibrations alone would carry in the same solid fully disordered, at high temperature, and isn't the crystal's.", "An elastically stable crystal can still have unstable vibrations.", "The remaining notes are on the crystal's structure and ground state.", "The gap of an oxide of Zn, Cd, In or tetravalent Sn in r²SCAN is often half the real one."], "structure": {"cell": {"a": 11.784, "b": 3.25, "c": 5.609, "beta": 118.43}, "sites": [["Mg", "2a", 0, 0, 0], ["Zn", "2a", 0.2474, 0, 0.9094], ["Zn", "2a", 0.4985, 0, 0.495], ["Zn", "2a", 0.7481, 0, 0.4147], ["O", "2a", 0.0565, 0, 0.7219], ["O", "2a", 0.3064, 0, 0.3042], ["O", "2a", 0.5571, 0, 0.2204], ["O", "2a", 0.8096, 0, 0.8084]], "relaxed_in": "r²SCAN", "starting_structure": "a calculated one from the Materials Project"}, "values": {"bulk_modulus_GPa": 143, "shear_modulus_GPa": 44.0, "young_modulus_GPa": 120, "poisson_ratio": 0.36, "elastically_stable": true, "elastic_constants_GPa": {"C11": 199, "C12": 110, "C13": 112, "C22": 210, "C23": 119, "C33": 200, "C44": 43.0, "C55": 46.8, "C66": 41.8, "C15": 2.4, "C25": -5.6, "C35": -3.8, "C46": 0.0}, "density_g_per_cm3": 5.0, "hydrostatic_bulk_modulus_GPa": 143, "bulk_modulus_bounds_GPa": [143, 143], "shear_modulus_bounds_GPa": [43.9, 44.2], "universal_anisotropy_index": 0.03, "bulk_over_shear_modulus": 3.25, "young_moduli_along_x_y_z_GPa": [122, 125, 115], "linear_compressibilities_along_x_y_z_per_TPa": [2.53, 2.12, 2.34], "longitudinal_sound_speed_km_per_s": 6.35, "transverse_sound_speed_km_per_s": 2.97, "mean_sound_speed_km_per_s": 3.34, "debye_temperature_K": 437, "minimum_lattice_thermal_conductivity_W_per_m_K": 1.3}, "ground_state": {"method": "r²SCAN", "program": "dft", "energy_above_hull_meV_per_atom": 25, "magnetic_order": "none"}, "run_times": {"this_property": ["r²SCAN relaxation in a fixed cell for the elastic constants, 7 runs (8 atoms, 200 k-points, 4 steps): 6 to 9 s each on 16 vCPUs, summing to 57 s.", "r²SCAN relaxation in a fixed cell for the elastic constants (8 atoms, 200 k-points, 4 steps): 43 s on 4 vCPUs (Intel Xeon 6975P-C).", "Together these used 18 vCPU-minutes."]}}